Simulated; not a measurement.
{"formula": "GaAlSb2", "space_group": "P-4m2", "property": "doping limits", "method": {"name": "r²SCAN+rVV10 supercells of the charged native defects, at one k-point, corrected for their size, and set against HSE06's band edges, with the energies of some that come near setting a limit from a larger supercell of 96 atoms", "program": "VASP 6.6.1, with our DFT code for the band edges and the permittivity, and pydefect 0.10.1 for the correction", "known_error": "Where two crystals' limits differed by 0.75 eV or more, the one with the lower value had reached the higher measured carrier density in 26 of 26 p-type pairs, mostly against three oxides, and 36 of 47 n-type ones, and in wide gaps the limits can be too hopeful by 0.7 eV or more."}, "notes": ["A limit is the Fermi level at which the first of these native defects costs nothing, and says nothing of whether a dopant dissolves or is shallow.", "The remaining notes are on the crystal's structure and ground state.", "Without spin–orbit coupling, a narrow gap in r²SCAN+rVV10 of a compound of Sb, Te, Hg or Tl can be too wide as well as too narrow.", "With spin–orbit coupling a gap in r²SCAN+rVV10 is usually too narrow, so it needn't be nearer the real one than the gap without."], "caution": "Some of these results are doubtful; see the notes after them.", "structure": {"cell": {"a": 4.338, "c": 6.129}, "sites": [["Ga", "1a", 0, 0, 0], ["Al", "1c", 0.5, 0.5, 0.5], ["Sb", "2g", 0, 0.5, 0.2487]], "relaxed_in": "r²SCAN+rVV10", "starting_structure": "an ordered model of a disordered alloy, made by putting other elements into a structure from the Materials Project or the Crystallography Open Database and relaxing it with the learned potential PET-OMat"}, "values": {"host_band_gap_eV": 1.1, "p_type_limit_above_valence_band_eV": -0.65, "n_type_limit_below_conduction_band_eV": -0.25, "growth_for_these_limits": "the best for each doping"}, "ground_state": {"method": "r²SCAN+rVV10", "program": "our DFT code", "energy_above_hull_meV_per_atom": 4, "magnetic_order": "none"}, "notes_on_the_results": {"notes": ["The limits are from vacancies of Ga, Al and Sb; interstitial Ga, Al and Sb; the antisites Sb on Ga, Sb on Al, Ga on Sb, Ga on Al and Al on Sb. Net charges are in brackets, with any spin. With its electrons paired, each is taken at its usual charges, or, if it has none, at growing charges of both signs, up to one that is too great for it, and beyond 4 only as far as its ions' full charges lead. Unpaired electrons are tried where one of those states has a level for them. A listed state needn't be the defect's stable one anywhere in the gap, and at a high charge may include carriers that the host traps beside it. The supercell has 48 atoms, and its images lie 11.5 Å apart. There, at one mean-value k-point, away from Γ, VASP relaxed 79 defect structures with PBEsol, and then, with r²SCAN+rVV10, each defect's best at each charge that it held. A relaxation stops, often at its first step in the second functional, once it is predicted to gain under 4 meV more in the first or 8 meV in the second, and that gain is counted. One that runs out of steps may have up to 50 meV left. The size correction (after Kumagai and Oba) uses a static permittivity of 13.6.", "Aligned by the mean electrostatic potential, HSE06's valence-band top lies 0.17 eV below r²SCAN+rVV10's, and its conduction-band bottom 0.20 eV above r²SCAN+rVV10's, whose gap is 0.73 eV with the supercell's settings. These values leave out spin–orbit coupling, which narrows the ground state's gap by 0.21 eV. The chemical potentials are bounded by the crystal's competing phases, calculated in our DFT code with r²SCAN+rVV10 at 0 K. Any lower form of its own formula is ignored. These energies put the crystal 4 meV per atom above its competing phases of other formulas, which is within the functional's error, so it is taken as level with them, which narrows the chemical potentials' range or fixes them.", "With r²SCAN+rVV10, VASP also relaxed the defects that come within 0.2 eV of setting a limit in a larger supercell, of 96 atoms whose images lie 15.0 Å apart, and corrected them likewise. That changed their energies by −0.02 eV for Sb on Al (2+), −0.02 eV for Sb on Ga (2+), −0.05 eV for interstitial Al (3+), −0.07 eV for the Al vacancy (3−), −0.04 eV for Ga on Sb (2−) and −0.09 eV for the Ga vacancy (3−). The results include those changes, while the structures and the other defects' energies are the first cell's. The first cell alone gave a p-type limit of −0.65 eV and an n-type limit of −0.27 eV. In our tests, doubling the cell once more moved such defects' pinning levels by 0.03 eV on average, either way, and by 0.16 at most.", "p-type limit: −0.65 eV, counted from the valence-band top into the gap, and so inside the band. Only with the Fermi level there would Sb on Al (2+) cost nothing. This is with chemical potentials, counted from the elements at 0 K, of 0.00 eV for Ga, −0.06 eV for Al and −0.41 eV for Sb, in equilibrium with elemental Ga, solid AlSb from the Materials Project and solid GaSb from the Materials Project.", "In that growth, with the Fermi level at the valence-band top, the formation energies, in the order in which the donors would pin it, are 1.29 eV for Sb on Al (2+), 1.36 eV for Sb on Ga (2+), 2.45 eV for interstitial Al (3+), 0.98 eV for interstitial Ga (+), 3.10 eV for the Sb vacancy (3+), 3.20 eV for interstitial Sb (3+), 2.14 eV for interstitial Al (2+, spin 1/2), 3.15 eV for the Sb vacancy (2+, spin 1/2), 1.60 eV for interstitial Al (+), 3.36 eV for interstitial Sb (2+, spin 1/2), 1.70 eV for Sb on Ga (+, spin 1/2), 1.71 eV for Sb on Al (+, spin 1/2), 2.52 eV for the Sb vacancy (+) and 3.25 eV for interstitial Sb (+). Where a defect costs more at a greater charge, by these energies it never takes that charge with the Fermi level in the gap. Sb on Al (2+) has 4 Sb at 2.84 Å, where Al had 4 Sb at 2.66 Å.", "n-type limit: −0.25 eV, counted from the conduction-band bottom into the gap, and so inside the band. Only with the Fermi level there would the Al vacancy (3−) and Ga on Sb (2−) cost nothing. By HSE06's edges that is too near the edge to tell whether n-type doping is hindered. This is with chemical potentials, counted from the elements at 0 K, of −0.19 eV for Ga, −0.25 eV for Al and −0.22 eV for Sb, in equilibrium with solid AlSb from the Materials Project and solid GaSb from the Materials Project.", "In that growth, with the Fermi level at the conduction-band bottom, the formation energies, in the order in which the acceptors would pin it, are 0.75 eV for the Al vacancy (3−), 0.50 eV for Ga on Sb (2−), 0.79 eV for the Ga vacancy (3−), 1.15 eV for Al on Sb (2−), 1.19 eV for the Al vacancy (2−, spin 1/2), 1.25 eV for the Ga vacancy (2−, spin 1/2), 3.12 eV for the Sb vacancy (4−, spin 1/2), 2.63 eV for the Sb vacancy (3−), 1.20 eV for Ga on Sb (−, spin 1/2), 2.59 eV for the Sb vacancy (2−, spin 1/2), 4.67 eV for interstitial Sb (3−), 1.79 eV for Al on Sb (−, spin 1/2), 4.07 eV for interstitial Sb (2−, spin 1/2), 2.63 eV for the Sb vacancy (−) and 2.78 eV for interstitial Sb (−). Where a defect costs more at a greater charge, by these energies it never takes that charge with the Fermi level in the gap. Around the Al vacancy (3−), its 4 nearest Sb (at first 2.66 Å away) move about 0.35 Å inwards.", "Interstitial Ga (3+) and interstitial Ga (2+) are left out, since each doesn't hold that charge here, and takes electrons from the valence band or from distant atoms. Interstitial Sb (4−), Ga on Al (2−) and Ga on Al (−) are left out, since each doesn't hold that charge here, and gives electrons to the conduction band or to distant atoms. Whether a defect holds a charge was tested only in PBEsol or r²SCAN, so a state that is left out might be held with the Fermi level between r²SCAN's band edge and HSE06's. Both limits lie beyond r²SCAN's own band edges, so such a state could pin the Fermi level sooner. A hole or an electron in a wide orbital that is made of a band's own states is taken to move with that band's edge from r²SCAN to HSE06. The formation energies above include that change, which is 0.17 eV for the Sb vacancy (2+, spin 1/2), 0.35 eV for interstitial Al (3+), 0.17 eV for interstitial Al (2+, spin 1/2), 0.17 eV for the Sb vacancy (2−, spin 1/2), 0.17 eV for the Ga vacancy (2−, spin 1/2), 0.17 eV for the Al vacancy (2−, spin 1/2), 0.20 eV for interstitial Sb (2−, spin 1/2), 0.17 eV for Ga on Sb (−, spin 1/2) and 0.17 eV for Al on Sb (−, spin 1/2).", "Another form of this crystal is 1 meV per atom lower, so this one may be unstable to a distortion that this supercell can't hold."]}, "run_times": {"this_property": ["Our DFT code, r²SCAN single point, 2 runs (4 atoms): 5 s (72 k-points) and 13 s (360 k-points) on 4 vCPUs.", "Our DFT code, r²SCAN single point with band energies, 5 runs (4 atoms, 245 k-points): from 7 s (bands at 7 k-points) to 17 s (bands at 100 k-points) on 4 vCPUs, summing to 53 s.", "Our DFT code, HSE06 single point with band energies (4 atoms, 108 k-points, bands at 2 k-points): 31 s on 16 vCPUs (Intel Xeon).", "Our DFT code, r²SCAN DFPT Γ-point phonons, permittivity and Born charges with their ground state (4 atoms, 245 k-points, 1,568-point k-mesh for the density and further k-points of its own for the field's response): 66 s on 16 vCPUs (Intel Xeon).", "pydefect, finite-size charge corrections, 116 runs: 2 to 3 s each on 4 vCPUs, summing to 4.2 min.", "Its runs, timed or not, include those on the perfect crystal, and any on an element, but not those behind its hull of competing phases."]}}